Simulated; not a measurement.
{"formula": "Y10PdAl3", "space_group": "P6_3/mmc", "property": "relaxed structure and formation energy", "method": {"name": "r²SCAN", "program": "dft", "known_error": "On alloys and other crystals with few anions or none in our tests, it missed measured formation enthalpies by 0.05 eV per atom and volumes by 1.5% on average. Its competing phases and elements may have used any of our builds. Put on one zero, their energies agreed within 0.13 meV per atom in nine of ten, but about one magnetic run in fifty ended in another state."}, "notes": ["A learned potential took the relaxation's first steps, and DFT finished it. No distortion of lower symmetry was looked for, except any that an order of spins or orbitals brings, so the crystal may be unstable against one.", "The hull is built from a list of measured and predicted phases of these elements, in the same method. Most of those were relaxed by a learned potential and then loosely by DFT, which in a few left the potential's cell as it was.", "In our tests the cohesive energies of 22 transition metals missed by 0.4 eV per atom on average, and a compound carries its elements' errors in proportion.", "The states at the Fermi level are averaged over about 0.1 eV.", "A label such as Y1 counts that element's sites, in the structure's order.", "The formation energy is relative to hcp Y (ferromagnetic in r²SCAN, unlike the real metal; the moments lower that metal by about 40 meV per Y atom), fcc Pd (ferromagnetic in r²SCAN, unlike the real metal; the moments lower that metal by about 10 meV per Pd atom) and fcc Al.", "Our list of phases has no other structure of this formula, so none was compared."], "caution": "Some of these results are doubtful; see the notes after them.", "values": {"formation_energy_eV_per_atom": -0.349, "energy_above_hull_meV_per_atom": 7, "cohesive_energy_eV_per_atom": 4.35, "band_gap_eV": 0.0, "states_at_fermi_level_per_eV_per_atom": 0.77, "unenhanced_sommerfeld_coefficient_mJ_per_K2_per_mol_of_atoms": 1.81, "density_g_per_cm3": 4.56, "volume_Å3_per_atom": 28.01, "magnetic_order": "ferromagnetic", "kind_of_order_is_decided_in_this_method": false, "net_moment_μB_per_formula_unit": 2.3, "dimensions_of_bonding": 3, "is_polar": false, "nearest_neighbours_Å": {"Y–Pd": 2.82, "Y–Al": 3.09}, "neighbours": {"Y1": "6 Al at 3.09 Å and 6 Y at 3.51 Å [icosahedron]", "Y2": "2 Al at 3.18 Å (171° apart), 1 Pd at 3.56 Å and 10 Y (4 at 3.59, 2 at 3.61 and 4 at 3.63 Å)", "Y3": "1 Pd at 2.82 Å, 3 Al (1 at 3.29 and 2 at 3.51 Å) and 8 Y at 3.51 to 3.65 Å", "Pd": "9 Y (6 at 2.82 and 3 at 3.56 Å)", "Al": "10 Y at 3.09 to 3.51 Å and 2 Al at 3.44 Å [icosahedron]"}, "lowest_mixture_of_other_formulas": [{"formula": "Y2Al", "space_group": "Pnma", "share_of_atoms": 0.429, "formation_energy_eV_per_atom": -0.336, "structure_is_from": "the Materials Project"}, {"formula": "Y4PdAl", "space_group": "F-43m", "share_of_atoms": 0.429, "formation_energy_eV_per_atom": -0.494, "structure_is_by_analogy": true}, {"formula": "Y", "share_of_atoms": 0.143}], "energy_above_that_mixture_meV_per_atom": 7}, "structure": {"cell": {"a": 9.768, "c": 9.491}, "sites": [["Y", "2a", 0, 0, 0], ["Y", "6h", 0.5436, 0.0872, 0.25], ["Y", "12k", 0.205, 0.41, 0.0597], ["Pd", "2c", "1/3", "2/3", 0.25], ["Al", "6h", 0.8827, 0.7654, 0.25]], "relaxed_in": "r²SCAN", "before_relaxation": {"source": "a calculated one from the Open Quantum Materials Database", "space_group": "P6_3/mmc", "cell": {"a": 9.66, "c": 9.569}, "sites": [["Y", "2a", 0, 0, 0], ["Y", "6h", 0.543, 0.086, 0.25], ["Y", "12k", 0.2047, 0.4094, 0.0568], ["Pd", "2c", "1/3", "2/3", 0.25], ["Al", "6h", 0.8863, 0.7726, 0.25]]}}, "notes_on_the_results": {"notes": ["Another state ties with parallel spins, which are shown by convention.", "The magnetic order is undecided, since the lowest states are too close to rank with confidence. DFT often gives a metal weak moments that the real one lacks, so this one's may not be real."]}, "run_times": {"relaxation_and_ground_state": ["The learned potential PET-MAD, first guess at the structure, which DFT may not use (28 atoms): 10 s on 4 vCPUs (Intel Xeon).", "r²SCAN single point, 2 runs (28 atoms): 24 s (4×4×4 k-mesh, light settings) and 92 s (3×3×3 k-mesh, spin-polarised) on 4 vCPUs.", "r²SCAN single point, 27 runs: from 18 s (28 atoms, 150 k-points) to 3.8 min (56 atoms, 32 k-points, spin-polarised, light settings) on 16 vCPUs, summing to 30 min.", "r²SCAN relaxation, 2 runs (28 atoms, 4×4×4 k-mesh): 22 s (5 steps) and 66 s (spin-polarised, 6 steps) on 16 vCPUs (AMD EPYC).", "r²SCAN single point with band energies (28 atoms, 6×6×6 k-mesh, bands at 56 k-points, spin-polarised): 92 s on 16 vCPUs (AMD EPYC).", "Together these used 9.1 vCPU-hours."]}}